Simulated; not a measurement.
{"formula": "CsI4", "space_group": "P2_1/c", "property": "spin–orbit splittings at the band edges", "method": {"name": "r²SCAN with spin–orbit coupling", "program": "dft", "known_error": "In our tests on 11 semiconductors with no atom heavier than tellurium, r²SCAN's split-off energies were typically 5% under the measured ones (in Carrier and Wei, arXiv:cond-mat/0403409), while its gaps are usually too narrow, and its spin splittings have had only one test against measurement (Sakano et al., arXiv:1205.3005)."}, "notes": ["The bands, and so the gap, were made self-consistent with spin–orbit coupling, with no atom moved.", "The crystal has an inversion, which with time reversal keeps every level twofold, so no band's spins are split.", "Coordinates of k are in the reciprocal axes of the conventional cell.", "The remaining notes are on the crystal's structure and ground state.", "The gap of a halide in r²SCAN+rVV10 is typically 25 to 35% too narrow, by our tests.", "With spin–orbit coupling a gap in r²SCAN+rVV10 is usually too narrow, so it needn't be nearer the real one than the gap without."], "caution": "The crystal's structure or ground state is in some doubt; see the notes after the results.", "structure": {"cell": {"a": 10.138, "b": 8.904, "c": 11.125, "beta": 114.7}, "sites": [["Cs", "4e", 0.2244, 0.125, 0.3103], ["I", "4e", 0.0487, 0.6459, 0.9936], ["I", "4e", 0.172, 0.5175, 0.4547], ["I", "4e", 0.3815, 0.7097, 0.3928], ["I", "4e", 0.4409, 0.0963, 0.6833]], "relaxed_in": "r²SCAN+rVV10", "starting_structure": "a calculated one from the Materials Project"}, "values": {"r²SCAN_gap_without_the_coupling_eV": 1.9, "r²SCAN_gap_with_the_coupling_eV": 1.72, "valence_top_at": "near k = (0.5, 0.42, 0)", "conduction_bottom_at": "near k = (0.33, 0, −0.33)", "valence_spin_splitting_meV": 0, "valence_spin_splitting_coefficient_α_eV_Å": 0, "conduction_spin_splitting_meV": 0, "conduction_spin_splitting_coefficient_α_eV_Å": 0}, "ground_state": {"method": "r²SCAN+rVV10", "program": "dft", "energy_above_hull_meV_per_atom": 0, "magnetic_order": "none"}, "notes_on_the_results": {"notes": ["Without the coupling, neither edge is a threefold level that lies clear of the other bands, so no split-off energy is given.", "The remaining notes are on the crystal's structure and ground state.", "The ground state's band edges weren't searched for again with spin–orbit coupling, so its gap with that may be too wide."]}, "run_times": {"this_property": ["r²SCAN single point, 2 runs (20 atoms): 27 s (18 k-points) and 89 s (60 k-points) on 4 vCPUs (Intel Xeon).", "r²SCAN single point with band energies, 3 runs (20 atoms, 18 k-points): from 22 s (bands at 10 k-points) to 70 s (bands at 25 k-points) on 4 vCPUs, summing to 2.2 min.", "r²SCAN+SOC single point with band energies (20 atoms, 18 k-points, with a search for the band edges over many further k-points): 45 s on 16 vCPUs (AMD EPYC).", "Together these used 28 vCPU-minutes."]}}